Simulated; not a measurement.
{"formula": "Hf2PdSb", "space_group": "P2_1/m", "property": "Mössbauer parameters", "of": {"nucleus": "121Sb"}, "method": {"name": "r²SCAN", "program": "dft", "known_error": "In our tests its isomer shifts missed 16 measured ones by 0.5 mm/s on average, and its quadrupole couplings missed 83 measured ones of various elements, three of them Sb's, by 10% in the median."}, "notes": ["The parameters are for atoms at rest. Velocities are for the γ ray of 37.13 keV. The coupling is eQVzz, for the ground level's tabulated quadrupole moment Q of −543 mb (Stone, IAEA, INDC(NDS)-0833, 2021).", "The isomer shift is against InSb, from the density at the nucleus by a straight line that is fitted to the measured shifts of 16 sites. In our tests that line put InSb itself at +0.47 mm/s, and not at zero. How well it ranks similar crystals hasn't been tested.", "Spin–orbit coupling is left out, which can move the gradients at and beside Hf and Sb. In our tests it moved some heavy elements' by next to nothing, and Bi's in Bi₂Se₃ by over half.", "Where the asymmetry is near 1, the signs and Vzz's axis say little."], "values": {"sites": {"Sb": {"isomer_shift_mm_per_s": 2.31, "quadrupole_coupling_mm_per_s": -1.81, "Vzz_1e21_V_per_m2": 4.12, "asymmetry": 0.93, "Vzz_axis": "at 47° to its shortest bond (to Pd)"}}}, "structure": {"cell": {"a": 5.597, "b": 3.942, "c": 7.933, "beta": 109.04}, "sites": [["Hf", "2e", 0.1851, 0.25, 0.4186], ["Hf", "2e", 0.7399, 0.25, 0.936], ["Pd", "2e", 0.1301, 0.25, 0.8066], ["Sb", "2e", 0.6141, 0.25, 0.2973]], "relaxed_in": "r²SCAN", "starting_structure": "a calculated one from the Alexandria database"}, "ground_state": {"method": "r²SCAN", "program": "dft", "energy_above_hull_meV_per_atom": 80, "magnetic_order": "none"}, "notes_on_the_results": {"notes": ["By Löwdin's projections, Sb's valence shell holds 1.46 s and 3.79 p electrons, of which the p orbital along the axis of Vzz holds 1.25 electrons, and the two across it 1.27 each on average. These counts move charge from anions to cations, so they compare only between sites with like neighbours, and to about 0.03 electron. In our tests an imbalance of under 0.2 electron followed the gradient poorly. In a few test crystals an s electron was worth about −19 mm/s of shift, and a p electron +1."]}, "run_times": {"this_property": ["r²SCAN single point with electric field gradients, 2 runs (8 atoms): 50 s (1,120 k-points) and 80 s (2,464 k-points) on 16 vCPUs (Intel Xeon).", "r²SCAN single point (8 atoms, 560 k-points): 31 s on 16 vCPUs (Intel Xeon).", "Together these used 43 vCPU-minutes."]}}